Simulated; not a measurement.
{"material": "amorphous SiO₂/largely crystalline HfO₂ with an oxide layer of W", "family": "dipole layers between amorphous silica and largely crystalline hafnia", "design": {"dopant": "W", "codopant": null, "share": 50}, "added_cations_1e14_per_cm2": {"W": 7.26}, "method": "Learned potentials made this structure. NEP89 quenched the two films, and PET-MAD relaxed them, and then, with every mass set to 25 u, melted the middle of the stack at 5000 K, held it at 3200 K for 4.5 ps, cooled it to 1400 K in 9 ps and then to 100 K, and relaxed it. r²SCAN at 500 eV (PAW, Γ point, dipole correction) then relaxed it for up to 12 steps, towards 0.12 eV/Å. Atoms tagged 0 stayed where the potentials put them, and those tagged 2 moved as one body. The undoped stacks' and crystalline oxides' values were calculated beforehand in the DFT code, with the same PAW files. A threshold shift is the vacuum step of a blank, which is the same stack with a layer of HfO₂, less this stack's.", "check_against_measurements": "This method missed its check: for six elements, differences between mean shifts were 0.32 V off, where 0.25 was allowed and predicting no change gives 0.44. That supports a large change's direction, and not its size. The other quantities are unchecked. No measured shift was compared for W.", "limits": "There is no silicon channel, gate metal or fixed charge, and the layer was put at the interface by hand. The potentials have no explicit long-range electrostatics. PET-MAD's energies favour large dipoles more than r²SCAN's do, so it probably exaggerates differences between layers. The slab's free faces can set its gap. The melt's height is fixed by an assumed volume for each oxide, which the added thickness mostly repeats.", "note": "This is one small glass. Its step scatters from glass to glass by 0.6 to 1.2 V, depending on the layer, so only the mean of many is a prediction. A state's shares are as the DFT code divides it among the atoms, and another division would give other shares.", "zero_of_the_shifts": "The blank only adds HfO₂ to HfO₂, which should shift nothing, yet its vacuum step lies 0.26 ± 0.05 V from that of the stack with no layer, for an unknown cause. So the zero of these shifts is unsure by about that much, and those from the blank were mostly more negative than the measured ones. This layer's mean shift is negative from the blank and positive from the stack with no layer, so the calculation doesn't show which way it moves a threshold.", "threshold_shift_of_all_cells_V": {"mean": -0.239, "standard_error": 0.08, "cells": 127, "mean_from_the_stack_with_no_layer": 0.022}, "r2SCAN": {"vacuum_step_hafnia_less_silica_eV": -1.469, "slab_gap_eV": 2.835, "highest_filled_state_shares": {"O": 0.94, "Si": 0.0, "Hf": 0.05, "W": 0.0}, "lowest_empty_state_shares": {"O": 0.4, "Si": 0.02, "Hf": 0.01, "W": 0.57}, "threshold_shift_V": -0.53, "largest_force_left_eV_per_angstrom": 0.174, "dopants": {"W": {"effective_coordination_number": 4.66, "oxygen_bond_angstrom": 1.847, "share_of_its_oxygens_on_Si": 0.24, "share_of_its_oxygens_on_Hf": 0.45}}, "Si_O_Si_bridges": 43, "oxygens_on_one_Si": 10, "O_O_bonds": 0}, "HSE06_on_that_structure": {"vacuum_step_hafnia_less_silica_eV": -1.573, "slab_gap_eV": 3.837}, "structure_from_the_learned_potentials": {"cell_angstrom": [10.5, 10.5, 31.0], "elements": "O O O O Si O O Si O O O Si O O Si O O Si O O O O O O O O O O Si O Si O Si O O Si O Si O O O O Si O Si O O Si O O Si Si Si O O Si O O O O O Si Si O Si Si O Si Si Si O O O O O O O O O O O Hf Hf O Hf Hf O O O O O O O O O O O O O Hf O Hf O Hf O O O Hf O O O O Hf O O O O O Hf O Hf O Hf Hf Hf Hf Hf Hf Hf Hf O O O Hf Hf O O Hf O O O Hf O Hf W W O O O O W O O W O O O O O O O O O O W O O W O O O O O W W O", "tags": "10111101010011110011001101001001100010001001010101010111000000010100100111211111222121211122212122222212121112221111221211211111212212222222111211111111111111111111111111111111", "positions_angstrom": [[1.542, 2.032, 10.043], [8.316, 8.392, 5.628], [6.194, 5.629, 11.249], [1.572, 0.532, 12.089], [2.454, 3.879, 13.967], [8.248, 4.451, 12.198], [6.318, 6.711, 5.449], [5.357, 4.298, 10.668], [1.421, 1.264, 5.703], [4.777, 9.001, 10.437], [6.534, 1.057, 6.128], [5.37, 5.598, 6.141], [3.819, 0.878, 10.376], [4.491, 4.888, 9.463], [8.649, 8.668, 11.686], [6.442, 8.491, 19.513], [9.181, 1.003, 5.769], [1.27, 0.757, 9.0], [7.877, 9.81, 12.501], [8.279, 1.801, 11.808], [0.269, 9.429, 5.904], [5.67, 9.144, 5.936], [8.08, 7.273, 12.309], [3.256, 7.171, 9.619], [2.613, 5.385, 7.744], [4.55, 7.037, 14.929], [7.86, 4.992, 8.305], [8.038, 2.604, 7.486], [3.519, 6.632, 13.685], [3.978, 0.631, 5.904], [2.709, 4.539, 6.36], [8.882, 6.087, 10.291], [3.644, 7.988, 10.978], [3.137, 3.019, 6.657], [5.168, 0.045, 8.201], [8.206, 8.943, 8.528], [0.966, 9.927, 9.821], [0.126, 0.5, 6.287], [1.202, 4.577, 5.768], [2.591, 0.856, 8.073], [4.152, 3.323, 11.318], [9.595, 8.329, 7.95], [6.825, 8.054, 6.211], [4.14, 7.177, 12.291], [2.78, 1.459, 6.572], [6.36, 0.501, 10.636], [8.992, 4.563, 5.966], [7.799, 5.881, 11.546], [10.44, 6.802, 5.975], [6.622, 3.287, 10.429], [10.389, 5.257, 6.448], [1.091, 9.64, 11.415], [3.793, 6.082, 8.585], [10.235, 8.92, 11.911], [9.279, 3.536, 9.984], [7.149, 0.655, 12.047], [3.939, 5.173, 5.472], [8.042, 10.459, 7.963], [7.034, 8.044, 7.84], [0.086, 0.824, 7.899], [4.993, 6.322, 7.542], [9.786, 8.22, 6.334], [7.77, 4.099, 6.956], [8.228, 8.857, 10.124], [9.235, 4.966, 9.175], [5.056, 10.481, 9.834], [6.305, 4.276, 6.297], [5.329, 0.082, 6.578], [8.127, 3.236, 11.105], [7.97, 1.132, 6.851], [10.423, 5.112, 8.083], [2.293, 8.604, 11.564], [10.046, 7.103, 21.906], [2.136, 3.792, 18.964], [5.775, 7.203, 25.496], [2.027, 7.671, 21.853], [5.345, 1.044, 19.14], [7.408, 6.634, 21.383], [1.843, 10.431, 21.455], [9.054, 8.929, 20.425], [8.538, 1.951, 23.734], [1.818, 8.948, 25.123], [4.404, 0.199, 24.024], [3.486, 9.807, 19.068], [9.652, 3.701, 24.023], [0.341, 8.991, 21.421], [5.816, 5.446, 23.54], [5.697, 9.6, 17.28], [3.288, 1.92, 17.614], [0.95, 5.265, 17.333], [8.217, 7.197, 25.549], [2.966, 0.199, 25.547], [3.289, 5.45, 23.735], [3.82, 4.844, 16.661], [0.525, 7.201, 25.495], [9.127, 3.839, 22.026], [5.775, 3.699, 25.498], [0.568, 8.947, 23.538], [2.966, 3.699, 25.551], [1.817, 5.449, 25.123], [8.217, 0.198, 25.547], [7.07, 8.948, 25.124], [1.449, 8.504, 19.651], [1.818, 1.947, 25.123], [8.531, 7.425, 18.219], [0.566, 5.45, 23.537], [9.891, 0.375, 21.863], [3.293, 9.022, 21.008], [0.19, 5.654, 19.902], [3.289, 1.95, 23.734], [8.54, 8.948, 23.734], [8.537, 5.45, 23.733], [8.958, 6.795, 20.093], [4.474, 10.473, 21.901], [1.686, 3.768, 21.703], [3.283, 2.062, 20.696], [8.216, 3.7, 25.55], [5.816, 1.941, 23.541], [0.866, 6.408, 15.696], [0.565, 1.94, 23.539], [10.126, 4.118, 18.56], [0.692, 0.03, 18.085], [7.068, 1.947, 25.125], [6.557, 8.506, 21.548], [8.579, 0.788, 20.319], [1.306, 5.774, 21.584], [1.124, 1.884, 21.405], [7.419, 4.343, 21.352], [4.403, 3.7, 24.027], [5.42, 1.609, 21.168], [2.966, 7.198, 25.548], [5.817, 8.947, 23.54], [10.182, 2.222, 19.988], [9.654, 0.2, 24.022], [7.069, 5.449, 25.125], [3.289, 8.949, 23.734], [0.526, 3.701, 25.493], [4.404, 7.201, 24.024], [5.776, 0.2, 25.496], [0.525, 0.199, 25.495], [7.29, 2.403, 20.621], [2.053, 3.479, 16.877], [4.737, 7.747, 21.67], [9.654, 7.2, 24.022], [2.77, 1.965, 11.504], [4.592, 6.427, 16.676], [5.029, 3.593, 21.758], [3.192, 5.611, 20.745], [7.633, 8.305, 16.219], [6.232, 0.99, 13.346], [1.777, 9.23, 17.931], [1.861, 3.196, 12.618], [1.35, 4.457, 14.987], [4.93, 1.884, 14.358], [4.909, 4.002, 19.178], [6.2, 6.51, 17.471], [7.011, 0.026, 21.355], [6.975, 5.664, 15.151], [3.133, 2.759, 14.974], [3.498, 5.018, 13.514], [8.764, 4.924, 17.174], [0.933, 8.083, 16.825], [8.128, 10.46, 18.411], [9.504, 6.656, 15.204], [7.272, 8.952, 17.944], [5.156, 1.222, 16.031], [0.305, 2.773, 17.275], [3.512, 3.912, 20.185], [3.743, 1.323, 13.011], [2.076, 7.08, 14.23], [3.504, 7.39, 17.614], [5.635, 3.417, 14.241], [3.037, 9.962, 16.728], [4.352, 0.496, 17.725], [8.043, 6.35, 16.294], [8.288, 4.849, 19.667]]}, "structure_after_r2SCAN": {"cell_angstrom": [10.5, 10.5, 31.0], "elements": "O O O O Si O O Si O O O Si O O Si O O Si O O O O O O O O O O Si O Si O Si O O Si O Si O O O O Si O Si O O Si O O Si Si Si O O Si O O O O O Si Si O Si Si O Si Si Si O O O O O O O O O O O Hf Hf O Hf Hf O O O O O O O O O O O O O Hf O Hf O Hf O O O Hf O O O O Hf O O O O O Hf O Hf O Hf Hf Hf Hf Hf Hf Hf Hf O O O Hf Hf O O Hf O O O Hf O Hf W W O O O O W O O W O O O O O O O O O O W O O W O O O O O W W O", "tags": "10111101010011110011001101001001100010001001010101010111000000010100100111211111222121211122212122222212121112221111221211211111212212222222111211111111111111111111111111111111", "positions_angstrom": [[1.54, 2.026, 10.054], [8.316, 8.392, 5.628], [6.214, 5.63, 11.262], [1.586, 0.539, 12.109], [2.53, 4.045, 13.885], [8.274, 4.457, 12.193], [6.318, 6.711, 5.449], [5.364, 4.31, 10.683], [1.421, 1.264, 5.703], [4.787, 9.025, 10.346], [6.534, 1.057, 6.128], [5.37, 5.598, 6.141], [3.825, 0.893, 10.394], [4.492, 4.915, 9.487], [8.665, 8.672, 11.686], [6.707, 8.827, 19.518], [9.181, 1.003, 5.769], [1.27, 0.757, 9.0], [7.885, 9.817, 12.486], [8.309, 1.8, 11.782], [0.269, 9.429, 5.904], [5.67, 9.144, 5.936], [8.111, 7.273, 12.312], [3.232, 7.201, 9.567], [2.613, 5.385, 7.744], [4.919, 7.064, 14.684], [7.86, 4.992, 8.305], [8.038, 2.604, 7.486], [3.728, 6.746, 13.6], [3.978, 0.631, 5.904], [2.709, 4.539, 6.36], [8.89, 6.09, 10.285], [3.655, 8.034, 10.899], [3.137, 3.019, 6.657], [5.168, 0.045, 8.201], [8.206, 8.943, 8.528], [0.958, 9.939, 9.83], [0.126, 0.5, 6.287], [1.202, 4.577, 5.768], [2.591, 0.856, 8.073], [4.153, 3.331, 11.307], [9.595, 8.329, 7.95], [6.825, 8.054, 6.211], [4.257, 7.273, 12.175], [2.78, 1.459, 6.572], [6.388, 0.511, 10.604], [8.992, 4.563, 5.966], [7.818, 5.885, 11.547], [10.44, 6.802, 5.975], [6.627, 3.296, 10.445], [10.389, 5.257, 6.448], [1.104, 9.652, 11.422], [3.793, 6.082, 8.585], [10.251, 8.928, 11.924], [9.285, 3.538, 9.974], [7.172, 0.663, 12.015], [3.939, 5.173, 5.472], [8.042, 10.459, 7.963], [7.034, 8.044, 7.84], [0.086, 0.824, 7.899], [4.993, 6.322, 7.542], [9.786, 8.22, 6.334], [7.77, 4.099, 6.956], [8.246, 8.854, 10.123], [9.235, 4.966, 9.175], [5.065, 10.519, 9.823], [6.305, 4.276, 6.297], [5.329, 0.082, 6.578], [8.14, 3.242, 11.102], [7.97, 1.132, 6.851], [10.423, 5.112, 8.083], [2.313, 8.622, 11.531], [10.451, 7.391, 21.883], [2.411, 4.054, 18.96], [6.195, 7.489, 25.463], [2.429, 7.965, 21.818], [5.639, 1.308, 19.087], [7.811, 6.943, 21.381], [2.24, 10.697, 21.405], [9.442, 9.213, 20.392], [8.958, 2.238, 23.701], [2.238, 9.235, 25.089], [4.824, 0.486, 23.99], [3.802, 10.033, 18.986], [10.071, 3.988, 23.99], [0.737, 9.277, 21.385], [6.236, 5.733, 23.507], [5.972, 9.912, 17.168], [3.581, 2.225, 17.609], [1.388, 5.577, 17.306], [8.637, 7.484, 25.515], [3.385, 0.486, 25.514], [3.709, 5.736, 23.702], [4.278, 5.015, 16.625], [0.944, 7.488, 25.461], [9.556, 4.104, 21.999], [6.195, 3.985, 25.465], [0.987, 9.234, 23.504], [3.386, 3.985, 25.517], [2.237, 5.735, 25.089], [8.636, 0.485, 25.514], [7.49, 9.235, 25.091], [1.813, 8.735, 19.611], [2.238, 2.234, 25.09], [8.789, 7.652, 18.243], [0.986, 5.736, 23.503], [10.286, 0.662, 21.815], [3.7, 9.29, 20.961], [0.599, 5.961, 19.885], [3.708, 2.237, 23.701], [8.96, 9.235, 23.7], [8.957, 5.737, 23.699], [9.353, 7.065, 20.089], [4.884, 10.742, 21.852], [2.088, 4.052, 21.67], [3.621, 2.32, 20.666], [8.636, 3.987, 25.517], [6.236, 2.228, 23.507], [1.117, 6.683, 15.696], [0.985, 2.227, 23.505], [10.576, 4.327, 18.653], [0.959, 0.301, 18.156], [7.488, 2.234, 25.091], [6.94, 8.791, 21.522], [8.952, 1.022, 20.267], [1.719, 6.069, 21.555], [1.524, 2.155, 21.381], [7.831, 4.599, 21.367], [4.823, 3.987, 23.994], [5.792, 1.891, 21.104], [3.386, 7.485, 25.515], [6.236, 9.234, 23.507], [10.567, 2.511, 19.96], [10.074, 0.487, 23.988], [7.488, 5.736, 25.092], [3.708, 9.236, 23.7], [0.945, 3.988, 25.459], [4.823, 7.488, 23.99], [6.196, 0.487, 25.463], [0.944, 0.486, 25.461], [7.669, 2.681, 20.594], [2.389, 3.79, 16.814], [5.122, 8.02, 21.677], [10.074, 7.486, 23.988], [2.768, 1.98, 11.526], [5.038, 6.602, 16.482], [5.37, 3.857, 21.722], [3.57, 5.89, 20.662], [8.004, 8.558, 16.218], [6.241, 1.018, 13.293], [2.041, 9.513, 17.901], [1.882, 3.257, 12.618], [1.526, 4.707, 14.949], [5.028, 2.05, 14.265], [5.221, 4.198, 19.119], [6.472, 7.031, 17.563], [7.401, 0.319, 21.312], [7.052, 5.792, 15.561], [3.292, 2.984, 14.906], [3.563, 5.149, 13.348], [9.149, 5.207, 17.308], [1.143, 8.395, 16.806], [8.389, 10.679, 18.388], [9.692, 6.813, 15.261], [7.479, 9.209, 17.888], [5.37, 1.52, 15.968], [0.653, 3.078, 17.243], [3.842, 4.168, 20.143], [3.741, 1.382, 13.043], [2.362, 7.291, 14.254], [3.811, 7.605, 17.178], [5.752, 3.544, 13.958], [3.26, 10.299, 16.695], [4.623, 0.79, 17.677], [8.324, 6.58, 16.478], [8.7, 5.119, 19.715]]}, "run_times": ["melt and quench of 2 cells with the learned potential PET-MAD, 64 runs (176 atoms): 2,266 to 5,828 s each on 4 vCPUs (AMD EPYC, Intel Xeon).", "r²SCAN relaxation, 126 runs (176 atoms): 113 to 816 s each on 16 vCPUs (AMD EPYC, Intel Xeon).", "HSE06 single point, 4 runs (176 atoms): 574 to 992 s each on 16 vCPUs (AMD EPYC, Intel Xeon).", "r²SCAN relaxation (176 atoms): 554 s on 16 vCPUs (AMD EPYC)."]}